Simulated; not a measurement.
{"formula": "Cd(HF)(AsF6)2", "space_group": "P2_1/c", "property": "point defect", "of": {"defect": "interstitial F"}, "method": {"name": "r²SCAN supercell at one k-point, searched from several starting structures in PBEsol, corrected for its size, and set against HSE06's band edges", "program": "VASP 6.6.1, with our DFT code for the band edges and the permittivity, and pydefect 0.10.1 for the correction"}, "notes": ["Charges from +1 to −1 were calculated, in a supercell of 68 atoms whose images lie 9.3 Å apart. There, at one mean-value k-point, away from Γ, VASP relaxed nine defect structures with PBEsol, and then, with r²SCAN, the best at each charge that the defect held. A relaxation stops, often at its first step in the second functional, once it is predicted to gain under 4 meV more in the first or 8 meV in the second, and that gain is counted. One that runs out of steps may have up to 50 meV left. The size correction (after Kumagai and Oba) uses a static permittivity taken as 4.4 to 8.2 by axis. In our DFT code's perturbation theory with r²SCAN a polar vibration is too near zero in frequency to fix the permittivity, and that vibration is taken as real and very soft.", "Each charge's spin was chosen at a k-point that splits degenerate levels, and in PBEsol unless another came close there, so a higher one may be the true one. Only its likeliest places were calculated, so a lower one may have been missed. Only the nearest neighbours are listed, so longer bonds may be left out.", "The remaining notes are on the crystal's structure and ground state.", "The gap of a halide in r²SCAN is typically 25 to 35% too narrow, by our tests."], "caution": "Some of these results are doubtful; see the notes after them.", "structure": {"cell": {"a": 9.411, "b": 9.345, "c": 10.562, "beta": 104.02}, "sites": [["Cd", "4e", 0.2571, 0.1718, 0.0111], ["As", "4e", 0.0036, 0.6252, 0.2986], ["As", "4e", 0.4919, 0.6667, 0.6766], ["H", "4e", 0.1876, 0.036, 0.5941], ["F", "4e", 0.0476, 0.2249, 0.0756], ["F", "4e", 0.0487, 0.5252, 0.176], ["F", "4e", 0.1054, 0.2588, 0.8166], ["F", "4e", 0.1063, 0.5118, 0.4203], ["F", "4e", 0.1485, 0.0214, 0.2054], ["F", "4e", 0.1502, 0.7341, 0.3126], ["F", "4e", 0.2402, 0.0773, 0.5381], ["F", "4e", 0.3452, 0.723, 0.1569], ["F", "4e", 0.3497, 0.0654, 0.8178], ["F", "4e", 0.3896, 0.5407, 0.5676], ["F", "4e", 0.3954, 0.2069, 0.2201], ["F", "4e", 0.4582, 0.5799, 0.807], ["F", "4e", 0.4621, 0.253, 0.9587]], "relaxed_in": "r²SCAN", "starting_structure": "a measured one from the Crystallography Open Database"}, "values": {"stable_charges": null, "transition_levels": null, "formation_energy_with_fermi_level_at_valence_band_top_eV": null, "formation_energy_with_fermi_level_in_mid_gap_eV": null}, "ground_state": {"method": "r²SCAN", "program": "our DFT code", "energy_above_hull_meV_per_atom": 0, "magnetic_order": "none"}, "notes_on_the_results": {"notes": ["The band edges are HSE06's, by our DFT code, 7.0 eV apart. Aligned by the mean electrostatic potential, HSE06's valence-band top lies 1.16 eV below r²SCAN's, and its conduction-band bottom 0.47 eV above r²SCAN's, whose gap is 5.35 eV with the supercell's settings. Unless it is said below, a deep level stays put while those edges move, so its depth changes by that edge's shift.", "The defect's levels aren't settled, since at a charge of −1 the whole cell rearranged. Started from the same rearrangement, the perfect supercell gains nothing that matters in PBEsol, so the rearrangement is the defect's own, and reaches too far for this cell.", "The study goes on without counting those runs of the defect, so none of the numbers below is settled. As the Fermi level rises through the gap, the defect's charge goes from +1 to 0, then −1. (+1/0) lies 1.44 eV above the valence-band top and 5.54 eV below the conduction-band bottom. (0/−1) lies 3.29 eV above the valence-band top and 3.70 eV below the conduction-band bottom.", "At a charge of −1, it has 1 H at 0.97 Å, and one H atom has moved 1.1 Å towards it. At a charge of 0, with one unpaired electron and 74% of the atoms' spin on one F, it has 1 H at 1.38 Å, and one H atom has moved 1.2 Å towards it. At a charge of +1, it has 1 F at 1.50 Å, and 3 F atoms have moved 0.6 to 0.7 Å off their sites.", "Formation energy, not settled: 1.62 eV with the Fermi level in mid-gap (0.38 eV at the valence-band top and −1.87 eV at the conduction-band bottom), under the conditions of growth that favour the defect most, with a chemical potential, counted from the element at 0 K, of −1.09 eV for F, in equilibrium with F₂ gas at 1000 K and 1 bar. Under the conditions that favour it least, it costs 1.24 eV more. Where the energy is below zero, the defect would form until it had moved the Fermi level.", "At a charge of 0 the defect can capture an electron from the conduction-band bottom, which frees 3.70 eV. Its luminescence isn't settled, since its levels aren't, so these numbers are only for information. The atoms then move, by 6.9 amu^½ Å in mass-weighted distance, and give 2.53 eV to phonons, so the emission peaks at 1.16 eV. Of that relaxation, 0.59 eV is the correction for the cell's size, mostly for the ions' polarisation beyond it. The motion and its forces are only those within the cell. By the forces that set off that motion, the phonons' mean energy is 128 meV, and so the Huang–Rhys factor is 20. That makes the band 1.34 eV wide at half its height in the cold, and 1.35 eV at 300 K. The two states' parabolas cross 0.13 eV up, which is the classical barrier to capture without light. Any error in HSE06's gap passes into these energies.", "At a charge of −1 at least one starting structure didn't settle, or rearranged the whole cell, and is left out.", "These further numbers aren't settled. Another state at a charge of −1 isn't counted, since the whole cell rearranged. If it is counted, then by r²SCAN's own states, at +1, 0 and −1, (0/−1) lies 2.78 eV above the valence-band top. The formation energy in mid-gap is then 1.11 eV, under the conditions of growth that favour the defect most."], "on_the_method": {"known_error": "This sort of defect wasn't checked systematically, but donors' levels deeper than 0.1 eV were 0.4 eV from measured ones on average, and anion vacancies' 0.6 eV; formation energies were 0.5 eV off for Schottky and Frenkel pairs, nearly all in halides, and a like calculation of neutral oxygen vacancies was 0.8 eV off."}}, "run_times": {"this_property": ["Our DFT code, r²SCAN single point (68 atoms, 12 k-points): 10 s on 16 vCPUs (AMD EPYC).", "Our DFT code, HSE06 single point with band energies (68 atoms, 6 k-points, bands at 1 k-point): 4.4 min on 32 vCPUs (Intel Xeon).", "Our DFT code, r²SCAN single point with band energies (68 atoms, 3×3×3 k-mesh, bands at 4 k-points): 13 s on 16 vCPUs (AMD EPYC).", "Our DFT code, r²SCAN DFPT Γ-point phonons, permittivity and Born charges with their ground state (68 atoms, 12 k-points, further k-points of its own for the field's response): 5.4 min on 16 vCPUs (AMD EPYC).", "pydefect, finite-size charge corrections, 12 runs: 3 to 5 s each on 4 vCPUs (AMD EPYC), summing to 49 s.", "Its runs, timed or not, include those on the perfect crystal, and any on an element, but not those behind its hull of competing phases."]}}